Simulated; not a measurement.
{"series": "Ions by the loss of Cl from GeCl₃₋ₙIₙ, in the gas", "what_changes": "the number of Cl ligands that I replaces, n", "about": "These values are gathered from the members' own records, and the series may have further members that aren't given here. A pair of members is compared in the methods that have both. The methods disagree on it if two put it in opposite orders, each by more than any stated margin, and it's otherwise too close to tell if one is within that margin. Signs are counted likewise. A percentage is null where the mean size is within the margin. Agreement between methods doesn't show that they're right.", "quantities": [{"quantity": "the threshold at 0 K of dissociative attachment, with the electron on what is lost, in eV", "methods_and_checks": ["A threshold is the least energy that an electron has to bring for the parts at rest, with no barrier or resonance calculated, and a negative one means that the step gives out energy. Single points in PySCF, in a triple-zeta basis with diffuse functions (quadruple zeta for CCSD(T)), on ωB97X-D3(BJ) structures, with a shared spin–orbit shift and, unless the value is vertical, zero-point energy. A member may never have been made. Each ion has the lowest form that any start reached. Other isomers weren't searched for, and may lie lower. Thresholds of attachment aren't checked against measurements."], "members": [{"member": "e⁻ + GeCl3 → GeCl2 + Cl⁻", "ωB97M-V": -1.7, "PBE0-D3(BJ)": -1.49, "r²SCAN-D4": -1.45, "B2GP-PLYP-D3(BJ)": -1.6, "CCSD(T)": -1.64}, {"member": "e⁻ + GeCl2I → GeClI + Cl⁻", "ωB97M-V": -1.52, "PBE0-D3(BJ)": -1.34, "r²SCAN-D4": -1.3, "B2GP-PLYP-D3(BJ)": -1.44, "CCSD(T)": -1.48}, {"member": "e⁻ + GeClI2 → GeI2 + Cl⁻", "ωB97M-V": -1.38, "PBE0-D3(BJ)": -1.22, "r²SCAN-D4": -1.19, "B2GP-PLYP-D3(BJ)": -1.32, "CCSD(T)": -1.36}], "agreement": {"margin": 0.05, "all methods": {"on_each_member's_sign": {"agree": 3, "disagree": 0}, "on_each_pair's_order": {"agree": 3, "disagree": 0}}, "PBE0-D3(BJ) against ωB97M-V": {"on_each_member's_sign": {"agree": 3, "disagree": 0}, "on_each_pair's_order": {"agree": 3, "disagree": 0}, "mean_difference": 0.183, "mean_absolute_difference_as_percent_of_the_mean_size": 12.0, "mean_absolute_difference_in_changes_between_members_as_percent_of_their_mean_size": 15.6}, "r²SCAN-D4 against ωB97M-V": {"on_each_member's_sign": {"agree": 3, "disagree": 0}, "on_each_pair's_order": {"agree": 3, "disagree": 0}, "mean_difference": 0.22, "mean_absolute_difference_as_percent_of_the_mean_size": 14.3, "mean_absolute_difference_in_changes_between_members_as_percent_of_their_mean_size": 18.8}, "B2GP-PLYP-D3(BJ) against ωB97M-V": {"on_each_member's_sign": {"agree": 3, "disagree": 0}, "on_each_pair's_order": {"agree": 3, "disagree": 0}, "mean_difference": 0.08, "mean_absolute_difference_as_percent_of_the_mean_size": 5.2, "mean_absolute_difference_in_changes_between_members_as_percent_of_their_mean_size": 12.5}, "CCSD(T) against ωB97M-V": {"on_each_member's_sign": {"agree": 3, "disagree": 0}, "on_each_pair's_order": {"agree": 3, "disagree": 0}, "mean_difference": 0.04, "mean_absolute_difference_as_percent_of_the_mean_size": 2.6, "mean_absolute_difference_in_changes_between_members_as_percent_of_their_mean_size": 12.5}}}, {"quantity": "the threshold at 0 K of dissociative ionisation, in eV", "methods_and_checks": ["A threshold is the least energy that an electron has to bring for the parts at rest, with no barrier or resonance calculated, and a negative one means that the step gives out energy. Single points in PySCF, in a triple-zeta basis with diffuse functions (quadruple zeta for CCSD(T)), on ωB97X-D3(BJ) structures, with a shared spin–orbit shift and, unless the value is vertical, zero-point energy. A member may never have been made. Each ion has the lowest form that any start reached. Other isomers weren't searched for, and may lie lower. The check that follows covers only the members that are marked as within it. On 16 measured thresholds of dissociative ionisation (of halomethanes, three hydrides and three carbonyls), ωB97M-V is off by a mean of 0.25 eV (2.1%), which passes the limit of 3% that was set beforehand, as do its trends."], "members": [{"member": "e⁻ + GeCl3 → GeCl2⁺ + Cl + 2 e⁻", "ωB97M-V": 12.02, "PBE0-D3(BJ)": 12.06, "r²SCAN-D4": 12.12, "B2GP-PLYP-D3(BJ)": 11.99, "CCSD(T)": 12.04}, {"member": "e⁻ + GeCl2I → GeClI⁺ + Cl + 2 e⁻", "ωB97M-V": 11.5, "PBE0-D3(BJ)": 11.52, "r²SCAN-D4": 11.57, "B2GP-PLYP-D3(BJ)": 11.44, "CCSD(T)": 11.48}, {"member": "e⁻ + GeClI2 → GeI2⁺ (rearranged) + Cl + 2 e⁻", "note": "GeI2⁺ has 1 new I–I contact at a bonding distance (3.13 Å). So this value isn't comparable with an intact ion's.", "ωB97M-V": 11.11, "PBE0-D3(BJ)": 11.11, "r²SCAN-D4": 11.22, "B2GP-PLYP-D3(BJ)": 11.03, "CCSD(T)": 11.09}], "agreement": {"margin": 0.05, "all methods": {"on_each_member's_sign": {"agree": 3, "disagree": 0}, "on_each_pair's_order": {"agree": 3, "disagree": 0}}, "PBE0-D3(BJ) against ωB97M-V": {"on_each_member's_sign": {"agree": 3, "disagree": 0}, "on_each_pair's_order": {"agree": 3, "disagree": 0}, "mean_difference": 0.02, "mean_absolute_difference_as_percent_of_the_mean_size": 0.2, "mean_absolute_difference_in_changes_between_members_as_percent_of_their_mean_size": 4.4}, "r²SCAN-D4 against ωB97M-V": {"on_each_member's_sign": {"agree": 3, "disagree": 0}, "on_each_pair's_order": {"agree": 3, "disagree": 0}, "mean_difference": 0.0933, "mean_absolute_difference_as_percent_of_the_mean_size": 0.8, "mean_absolute_difference_in_changes_between_members_as_percent_of_their_mean_size": 4.4}, "B2GP-PLYP-D3(BJ) against ωB97M-V": {"on_each_member's_sign": {"agree": 3, "disagree": 0}, "on_each_pair's_order": {"agree": 3, "disagree": 0}, "mean_difference": -0.0567, "mean_absolute_difference_as_percent_of_the_mean_size": 0.5, "mean_absolute_difference_in_changes_between_members_as_percent_of_their_mean_size": 5.5}, "CCSD(T) against ωB97M-V": {"on_each_member's_sign": {"agree": 3, "disagree": 0}, "on_each_pair's_order": {"agree": 3, "disagree": 0}, "mean_difference": -0.00667, "mean_absolute_difference_as_percent_of_the_mean_size": 0.2, "mean_absolute_difference_in_changes_between_members_as_percent_of_their_mean_size": 4.4}}}, {"quantity": "the threshold at 0 K of dissociative attachment, with the electron on what remains, in eV", "methods_and_checks": ["A threshold is the least energy that an electron has to bring for the parts at rest, with no barrier or resonance calculated, and a negative one means that the step gives out energy. Single points in PySCF, in a triple-zeta basis with diffuse functions (quadruple zeta for CCSD(T)), on ωB97X-D3(BJ) structures, with a shared spin–orbit shift and, unless the value is vertical, zero-point energy. A member may never have been made. Each ion has the lowest form that any start reached. Other isomers weren't searched for, and may lie lower. Thresholds of attachment aren't checked against measurements."], "members": [{"member": "e⁻ + GeCl3 → GeCl2⁻ + Cl", "ωB97M-V": 0.47, "PBE0-D3(BJ)": 0.55, "r²SCAN-D4": 0.6, "B2GP-PLYP-D3(BJ)": 0.49, "CCSD(T)": 0.45}, {"member": "e⁻ + GeCl2I → GeClI⁻ + Cl", "ωB97M-V": 0.38, "PBE0-D3(BJ)": 0.47, "r²SCAN-D4": 0.52, "B2GP-PLYP-D3(BJ)": 0.43, "CCSD(T)": 0.36}, {"member": "e⁻ + GeClI2 → GeI2⁻ + Cl", "ωB97M-V": 0.3, "PBE0-D3(BJ)": 0.4, "r²SCAN-D4": 0.44, "B2GP-PLYP-D3(BJ)": 0.36, "CCSD(T)": 0.27}], "agreement": {"margin": 0.05, "all methods": {"on_each_member's_sign": {"agree": 3, "disagree": 0}, "on_each_pair's_order": {"agree": 3, "disagree": 0}}, "PBE0-D3(BJ) against ωB97M-V": {"on_each_member's_sign": {"agree": 3, "disagree": 0}, "on_each_pair's_order": {"agree": 3, "disagree": 0}, "mean_difference": 0.09, "mean_absolute_difference_as_percent_of_the_mean_size": 23.5, "mean_absolute_difference_in_changes_between_members_as_percent_of_their_mean_size": 11.8}, "r²SCAN-D4 against ωB97M-V": {"on_each_member's_sign": {"agree": 3, "disagree": 0}, "on_each_pair's_order": {"agree": 3, "disagree": 0}, "mean_difference": 0.137, "mean_absolute_difference_as_percent_of_the_mean_size": 35.7, "mean_absolute_difference_in_changes_between_members_as_percent_of_their_mean_size": 5.9}, "B2GP-PLYP-D3(BJ) against ωB97M-V": {"on_each_member's_sign": {"agree": 3, "disagree": 0}, "on_each_pair's_order": {"agree": 3, "disagree": 0}, "mean_difference": 0.0433, "mean_absolute_difference_as_percent_of_the_mean_size": 11.3, "mean_absolute_difference_in_changes_between_members_as_percent_of_their_mean_size": 23.5}, "CCSD(T) against ωB97M-V": {"on_each_member's_sign": {"agree": 3, "disagree": 0}, "on_each_pair's_order": {"agree": 3, "disagree": 0}, "mean_difference": -0.0233, "mean_absolute_difference_as_percent_of_the_mean_size": 6.1, "mean_absolute_difference_in_changes_between_members_as_percent_of_their_mean_size": 5.9}}}]}